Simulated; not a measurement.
{"material": "amorphous Sc₂O₃", "defect": "interstitial O", "method": "These results are calculated by density functional theory, in the hybrid HSE06 unless a key names another functional. The film is modelled by 6 periodic cells, with no surface, which were chosen from 11 for a low energy and a wide gap. First the learned potential PET-MAD-S 1.6 quenched them from the melt at about 300 K/ps, with springs to keep hot anions from pairing. r²SCAN then aged each by keeping whichever of over 100 local disturbances lowered it, and r²SCAN+rVV10 relaxed it to zero stress. Plain r²SCAN then relaxed its atoms once more. Each site is a random hollow of a cell. The film only relaxes about the defect, and isn't melted or annealed with it. The search can move the defect by a bond or more, and to another place at each charge. Our plane-wave PAW DFT code relaxed each charge at fixed volume and spin, first in r²SCAN (500 eV) from distorted starts and from the neighbouring charges' structures, and then in HSE06 (450 eV) from the best of those, at Γ. Spin–orbit coupling and zero-point motion are left out. Charged cells have Kumagai and Oba's correction, and vertical levels that of Gake et al., both in our own code, with the film's dielectric constants from perturbation theory in r²SCAN, at Γ in one to three of its cells.", "known_error": "In our tests, mostly on vacancies, H and main-group guests in oxides and nitrides, a site's thermodynamic level in HSE06 moved by 0.05 eV in VASP at the same structures (root mean square), by 0.2 in a cell four times as large, and by 0.2 with 60% more starts, which moved a mean of six sites by 0.1. Most hardly moved, and a few by 1 eV or more. Those starts moved HSE06's vertical levels by 0.4 eV, and formation energies in both HSE06 and r²SCAN by 0.2, apart from two sites in Si₃N₄. Where we compared them, HSE06's gaps of such cells lay from about 1.5 eV under measured ones (SiO₂ and AlN) to about 1 over (Nb₂O₅), so whether a level near an edge is in a real film's gap isn't settled.", "check_against_measurements": "In HSE06, eleven vertical levels in amorphous oxides were 0.9 eV from measured absorption, photoemission and detrapping energies (root mean square), which misses our bar of 0.6, though an absorption also has the attraction that these leave out. The error in a change was 1.2 eV, against 2.1 for predicting none. HSE06's thermodynamic levels in two silicate glasses failed against redox potentials in melts: under 80% of pairs were in order, and changes were worse than predicting none. A melt compensates each charge and these cells don't, and the errors follow the defect's charge, by about 1 eV for each unit.", "definitions": "A level is the Fermi level at which two relaxed charges are equal in energy, whatever barrier lies between them. A vertical level keeps the atoms of its first charge, and has no attraction between electron and hole. Each method's edges are its own highest filled and lowest empty levels of the same cell with nothing added. They can be tail states, and they and the film's own traps can lie on the miscoordinated atoms that a fast quench leaves. U is the level at which a charge gains an electron less that at which it loses one. It is given only at sites where every carrier is on or beside the defect, so its mean needn't be the difference of the mean levels. A carrier counts as spread if under about half of it lies in a sphere of 15 atoms' volume. So small a cell can't hold a shallow, hydrogen-like state. A state with no unpaired electron is spin-restricted. Each method has its own state of each charge, which is the lowest that it found, except that one with a spread carrier has to be 0.7 eV lower to count, and one with a carrier trapped elsewhere 0.5 eV. Charges that weren't tried can be lower, as the film itself can trap further carriers. A bond is any contact within 0.45 Å of the covalent radii's sum that no third atom bridges at over 80°. Formation energies have the Fermi level at the method's own valence edge, and exchange atoms with O₂ molecules. They leave out what the glass itself gained, where undoing the defect shows a gain. An atom's spin or share is that in its Voronoi cell.", "charges_tried": ["+1", "0", "−1", "−2"], "site": "3 of 6", "place_angstrom": [9.28, 10.4, 1.4], "the_host_cells_atoms_by_number_of_bonds_in_r2scan": {"O": {"3": 7, "4": 50, "5": 6}, "Sc": {"5": 7, "6": 29, "7": 6}}, "structure_before_relaxing_made_from_the_r2scan_host": {"lattice_angstrom": [[10.972, 0.239, -0.041], [0.236, 10.695, 0.01], [-0.048, 0.009, 10.808]], "positions_angstrom": {"O1": [4.18, 3.76, 8.28], "O2": [5.96, 6.38, 5.42], "O3": [0.23, 6.99, 4.33], "O4": [0.62, 2.57, 6.99], "O5": [9.85, 4.39, 8.11], "O6": [0.27, 7.98, 7.55], "O7": [0.22, 4.17, 4.36], "O8": [7.71, 6.17, 3.17], "O9": [1.71, 3.65, 9.35], "O10": [9.76, 1.34, 1.84], "O11": [8.09, -0.69, 7.94], "O12": [7.61, 0.47, 4.57], "O13": [7.88, 9.4, 2.67], "O14": [1.5, 1.31, 2.19], "O15": [1.94, 10.64, 6.9], "O16": [4.22, 0.92, 4.02], "O17": [9.3, 4.05, 2.15], "O18": [-0.25, 9.26, 2.39], "O19": [7.07, 4.14, 0.46], "O20": [6.58, 1.28, 6.84], "O21": [6.93, 5.18, 7.94], "O22": [2.82, 6.62, 3.83], "O23": [0.93, 1.33, 10.35], "O24": [1.37, 5.54, 7.01], "O25": [4.03, 7.01, 0.28], "O26": [11.72, 9.63, -0.66], "O27": [4.0, 6.42, 8.24], "O28": [6.54, 8.11, 7.61], "O29": [1.69, 6.77, 1.56], "O30": [8.19, 8.28, 5.46], "O31": [10.54, 9.99, 5.22], "O32": [5.22, 7.27, 2.76], "O33": [5.82, 3.65, 5.78], "O34": [2.28, 9.43, 1.46], "O35": [6.67, 1.41, 1.3], "O36": [9.64, 6.09, 6.08], "O37": [5.17, 10.01, 1.73], "O38": [3.79, 4.3, 0.58], "O39": [10.69, 11.37, 8.3], "O40": [10.3, 1.82, 4.45], "O41": [3.21, 4.38, 5.56], "O42": [4.7, 4.45, 3.07], "O43": [3.5, 8.24, 6.4], "O44": [3.96, 1.74, 12.04], "O45": [5.71, 9.26, 9.97], "O46": [1.3, 6.37, 9.72], "O47": [8.92, 2.56, 9.82], "O48": [8.96, 7.36, 8.43], "O49": [3.56, 0.89, 9.41], "O50": [3.49, 1.9, 6.35], "O51": [9.5, 5.49, 10.38], "O52": [1.06, 3.85, 1.47], "O53": [8.34, 4.19, 4.85], "O54": [7.43, 7.45, 0.47], "O55": [6.28, 1.52, 9.4], "O56": [2.64, -1.31, 4.02], "O57": [9.92, 6.72, 1.88], "O58": [9.0, 9.52, 10.46], "O59": [2.86, 8.79, 9.02], "O60": [5.72, 9.3, 4.69], "O61": [5.0, 10.31, 7.2], "O62": [8.97, 2.26, 6.78], "O63": [6.28, 2.6, 3.51], "Sc64": [11.25, 5.75, 11.49], "Sc65": [3.24, 5.11, 9.64], "Sc66": [3.38, 10.79, 2.51], "Sc67": [5.12, 5.11, 7.04], "Sc68": [10.87, 2.71, 8.92], "Sc69": [2.15, 8.03, 10.79], "Sc70": [1.43, 8.18, 3.07], "Sc71": [5.54, 8.17, 0.94], "Sc72": [7.47, 2.34, 5.36], "Sc73": [6.38, 11.13, 3.12], "Sc74": [3.35, -0.17, 5.74], "Sc75": [2.03, 10.66, 8.92], "Sc76": [9.13, 8.59, 1.39], "Sc77": [4.24, 7.82, 4.6], "Sc78": [8.17, 4.42, 9.31], "Sc79": [-0.04, 2.64, 2.84], "Sc80": [10.2, 9.48, 8.8], "Sc81": [10.64, 6.22, 8.31], "Sc82": [-0.76, 7.9, 5.8], "Sc83": [5.21, 0.51, -0.06], "Sc84": [6.48, 4.84, 4.14], "Sc85": [7.56, 8.52, 9.39], "Sc86": [4.33, 2.88, 4.68], "Sc87": [2.22, 7.37, 7.64], "Sc88": [1.61, 5.48, 4.97], "Sc89": [9.98, 3.91, 6.11], "Sc90": [9.64, 5.66, 3.78], "Sc91": [8.02, 1.26, 8.33], "Sc92": [7.74, 6.69, 6.81], "Sc93": [9.41, 0.14, 3.63], "Sc94": [11.11, 11.64, 6.27], "Sc95": [8.35, 2.48, 0.98], "Sc96": [6.69, -0.76, 6.32], "Sc97": [8.23, 5.66, 1.2], "Sc98": [5.38, 3.2, 1.54], "Sc99": [2.4, 3.46, 7.21], "Sc100": [3.68, 5.93, 2.04], "Sc101": [4.72, 8.59, 8.21], "Sc102": [2.25, 2.61, 11.27], "Sc103": [7.01, 8.0, 3.85], "Sc104": [4.85, 1.64, 7.94], "Sc105": [0.61, 10.67, 1.03], "O106": [9.28, 10.4, 1.4]}}, "gap_in_hse06_ev": 5.31, "gap_in_r2scan_ev": 3.99, "levels": [{"charges": "+1/0", "above_valence_edge_in_hse06_ev": 0.81, "below_conduction_edge_in_hse06_ev": 4.5, "above_valence_edge_in_r2scan_ev": 0.07}, {"charges": "0/−1", "above_valence_edge_in_hse06_ev": 2.06, "below_conduction_edge_in_hse06_ev": 3.25, "above_valence_edge_in_r2scan_ev": 1.0}, {"charges": "−1/−2", "above_valence_edge_in_hse06_ev": 1.3, "below_conduction_edge_in_hse06_ev": 4.01, "above_valence_edge_in_r2scan_ev": 0.6}, {"charges": "0/−2", "above_valence_edge_in_hse06_ev": 1.68, "below_conduction_edge_in_hse06_ev": 3.63, "above_valence_edge_in_r2scan_ev": 0.8}], "vertical_levels": [{"from_charge": "+1", "to_charge": "0", "above_valence_edge_in_hse06_ev": 2.83, "below_conduction_edge_in_hse06_ev": 2.48}, {"from_charge": "−1", "to_charge": "−2", "above_valence_edge_in_hse06_ev": 2.88, "below_conduction_edge_in_hse06_ev": 2.43}], "u_by_charge_in_hse06_ev": {"0": 1.25, "−1": -0.76}, "states_in_hse06": [{"charge": "+1", "unpaired_electrons": 1, "carriers": "on or beside the defect", "lowest_of_the_charges_tried_at_fermi_levels": "below 0.81 eV", "formation_energy_in_hse06_ev": -0.04, "formation_energy_in_r2scan_ev": 0.49, "correction_included_in_hse06_ev": 0.16, "bonds_of_the_added_O": "O at 1.34, Sc at 2.39 Å", "O_atoms_that_moved_over_1.2_angstrom_and_may_have_moved_the_defect": 1, "new_bonds_between_anions": ["O35–O106 at 1.34 Å"], "atoms_with_most_spin": [{"atom": "O106", "spin": 0.63}, {"atom": "O35", "spin": 0.21, "from_the_added_atom_angstrom": 1.3, "bonds": "O at 1.34, Sc at 2.11, Sc at 2.27, Sc at 2.52 Å"}, {"atom": "O55", "spin": 0.13, "from_the_added_atom_angstrom": 2.3, "bonds": "Sc at 2.01, Sc at 2.08, Sc at 2.13 Å"}], "other_minima": [{"uncorrected_energy_over_this_in_hse06_ev": -0.22, "unpaired_electrons": 1, "carriers": "some trapped elsewhere in the film"}, {"uncorrected_energy_over_this_in_hse06_ev": -0.1, "unpaired_electrons": 1, "carriers": "some trapped elsewhere in the film"}, {"uncorrected_energy_over_this_in_hse06_ev": 1.14, "unpaired_electrons": 3, "carriers": "some trapped elsewhere in the film"}], "unpaired_electrons_tried_in_either_method": [1, 3], "starts": {"HSE06": 4, "r²SCAN": 25}, "largest_force_ev_per_angstrom": 0.028, "relaxed_positions_of_atoms_that_moved_over_0.15_angstrom": {"O35": [6.94, 1.34, 1.5], "O58": [9.09, 9.32, 10.46], "Sc73": [6.3, 10.99, 3.32], "Sc83": [5.08, 0.43, -0.15], "Sc95": [8.55, 2.61, 0.96], "O106": [7.62, 11.29, 0.48]}}, {"charge": "0", "unpaired_electrons": 0, "carriers": "on or beside the defect", "lowest_of_the_charges_tried_at_fermi_levels": "above 0.81 eV and below 1.68 eV", "formation_energy_in_hse06_ev": 0.77, "formation_energy_in_r2scan_ev": 0.55, "bonds_of_the_added_O": "O at 1.42, Sc at 2.05, Sc at 2.11, Sc at 2.22 Å", "O_atoms_that_moved_over_1.2_angstrom_and_may_have_moved_the_defect": 2, "new_bonds_between_anions": ["O58–O106 at 1.42 Å"], "unpaired_electrons_tried_in_either_method": [0, 2], "starts": {"HSE06": 3, "r²SCAN": 30}, "largest_force_ev_per_angstrom": 0.037, "relaxed_positions_of_atoms_that_moved_over_0.15_angstrom": {"O10": [9.67, 1.56, 1.86], "O13": [7.44, 9.18, 2.56], "O17": [9.74, 4.47, 2.13], "O18": [-0.44, 9.39, 2.39], "O19": [7.24, 3.95, 0.58], "O34": [2.1, 9.45, 1.48], "O35": [6.55, 1.24, 1.34], "O37": [4.97, 9.98, 1.7], "O40": [10.48, 1.87, 4.43], "O47": [8.96, 2.62, 9.62], "O52": [1.31, 3.88, 1.54], "O53": [8.37, 4.07, 4.74], "O57": [9.86, 6.91, 1.93], "O58": [9.2, 10.92, 10.34], "Sc64": [11.15, 5.66, 11.73], "Sc73": [6.26, 11.01, 3.16], "Sc76": [8.97, 8.59, 1.52], "Sc77": [4.08, 7.91, 4.54], "Sc93": [9.48, 0.33, 3.67], "Sc95": [8.18, 2.03, 0.59], "Sc103": [6.88, 7.86, 3.96], "Sc105": [0.46, 10.74, 0.96], "O106": [8.87, 9.55, -0.28]}}, {"charge": "−1", "unpaired_electrons": 1, "carriers": "on or beside the defect", "formation_energy_in_hse06_ev": 2.83, "formation_energy_in_r2scan_ev": 1.55, "correction_included_in_hse06_ev": 0.01, "bonds_of_the_added_O": "Sc at 2.25, Sc at 2.29, Sc at 2.31, Sc at 2.33, Sc at 2.72 Å", "O_atoms_that_moved_over_1.2_angstrom_and_may_have_moved_the_defect": 1, "atoms_with_most_spin": [{"atom": "O106", "spin": 0.75}, {"atom": "O26", "spin": 0.15, "from_the_added_atom_angstrom": 2.3, "bonds": "Sc at 2.00, Sc at 2.08, Sc at 2.11, Sc at 2.20 Å"}], "other_minima": [{"uncorrected_energy_over_this_in_hse06_ev": 0.12, "unpaired_electrons": 1}], "unpaired_electrons_tried_in_either_method": [1], "starts": {"HSE06": 4, "r²SCAN": 26}, "largest_force_ev_per_angstrom": 0.017, "relaxed_positions_of_atoms_that_moved_over_0.15_angstrom": {"O46": [1.58, 6.31, 9.64], "O48": [8.83, 7.26, 8.42], "O57": [9.86, 6.69, 2.03], "O58": [8.8, 9.76, 10.42], "Sc64": [11.2, 5.88, 11.6], "Sc76": [9.23, 8.61, 1.23], "Sc81": [10.62, 6.33, 8.57], "O106": [10.53, 7.71, -0.37]}}, {"charge": "−2", "unpaired_electrons": 0, "lowest_of_the_charges_tried_at_fermi_levels": "above 1.68 eV", "formation_energy_in_hse06_ev": 4.14, "formation_energy_in_r2scan_ev": 2.16, "correction_included_in_hse06_ev": 0.18, "bonds_of_the_added_O": "Sc at 2.19, Sc at 2.19, Sc at 2.20, Sc at 2.29, Sc at 2.38 Å", "O_atoms_that_moved_over_1.2_angstrom_and_may_have_moved_the_defect": 1, "unpaired_electrons_tried_in_either_method": [0], "starts": {"HSE06": 3, "r²SCAN": 14}, "largest_force_ev_per_angstrom": 0.011, "relaxed_positions_of_atoms_that_moved_over_0.15_angstrom": {"O5": [9.9, 4.53, 8.2], "O6": [0.2, 7.92, 7.69], "O13": [8.04, 9.39, 2.62], "O26": [11.83, 9.92, -0.66], "O36": [9.5, 6.1, 5.95], "O46": [1.64, 6.29, 9.54], "O48": [8.78, 7.24, 8.47], "O51": [9.46, 5.37, 10.52], "O57": [9.8, 6.69, 2.09], "O58": [8.84, 9.73, 10.43], "Sc64": [11.12, 5.9, 11.68], "Sc69": [1.91, 8.02, 10.74], "Sc76": [9.32, 8.56, 1.19], "Sc80": [10.24, 9.47, 9.0], "Sc81": [10.57, 6.4, 8.78], "Sc89": [9.98, 4.02, 6.22], "Sc103": [7.1, 8.05, 3.73], "O106": [10.71, 7.7, -0.28]}}]}